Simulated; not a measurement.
{"film": "amorphous In–Ga–Zn oxide (In:Ga:Zn = 1:2:1)", "defect": "one H in an oxygen vacancy", "method": "Plane-wave PAW DFT in VASP 6.6.1, with the potentials In_d, Ga_d_GW, Zn, O and H, at 450 eV, in a periodic amorphous cell of about 72 metal atoms, made self-consistent at the one k-point (¼, ¼, ¼). Each run begins with a rough one in PBEsol, which in a charged cell gives a BRMIX warning, as it starts from neutral atoms. Every run is a single point at a structure that r²SCAN relaxed in our DFT code, in a cell that a learned potential had quenched. A defect's structure is a minimum from a search about one site. It needn't be the lowest there, nor its charge the stable one. The cell has one defect for about 100 O, and a uniform background cancels any charge. Its O are matched to the perfect film's by the least movement, which also names any vacant site, and a distance from the defect is from the nearest of that site and its H. r²SCAN and LAK are meta-GGAs, and HSE06 is a screened hybrid. A shift is a core electron's binding energy, as XPS sees it, less its element's mean in the perfect cell. An initial-state shift has no hole, and is that of the depth of r²SCAN's 1s level, for the metals too. A shift with the hole comes from the cost in total energy of taking an electron from one atom's O 1s, In 3d, Ga 2p or Zn 2p shell and out of the cell, while the valence electrons relax, without spin, and the atoms and the other core electrons are held. That cost less the 1s level's depth is set against its mean over eight O, or two atoms of that metal, drawn at random from the perfect cell, and the difference is added to the initial-state shift. A defect's cell is aligned with the perfect one on the levels of the half of the atoms that lie furthest from the defect. The atoms described are any hydroxyl's O, the nearest metal to any H on metal and, where electrons are trapped, the nearby metal or pair of metals whose spheres gain most s electrons in r²SCAN. Beside an H, those must also match the metals that hold the electrons in our DFT code. If that leaves no O or no metal, the most changed one is added, which is that within 4 Å whose 1s level the defect moves most, up or down. In, Ga and Zn count as bonded to O within 2.65, 2.35 and 2.5 Å, and to H within 2.45, 2.2 and 2.25, and H to O within 1.3.", "film's_making": "The film is modelled by 8 cubic, periodic and stoichiometric cells of 171 atoms, with no surface and no hydrogen of their own. A learned potential cooled each from a melt, at 10 K/ps from 1,900 to 700 K, at no pressure. r²SCAN relaxed the cells to zero pressure, though a cube keeps a shear stress of about 1 GPa, and aged them: it put a vacancy (neutral, and +2) or a proton at each O, or a hydride beside each metal atom, relaxed, undid that and relaxed again, and kept any form that was over 0.04 eV lower with no O–O or metal–metal bond. A wider search can still find lower ones. A sputtered or ALD film isn't made so, and its structure may differ.", "known_errors": "An initial-state shift can have the wrong sign beside a defect: in our first 450 or so defects, r²SCAN's hole added 0.4 to 1.0 eV at a hydroxyl, and took 0.3 to 1.0 eV from a metal with trapped electrons, 0.2 ± 0.1 from a hydride's metal and 0.1 ± 0.2 from an O beside a vacancy. Beside a charged defect that was alone, with no free carriers, the shifts would be roughly 0.2 eV higher for each positive charge and lower for each negative one, which can be 100% of them, and that isn't added. The few drawn atoms leave the zero of the shifts with a hole unsure by about 0.04 eV, or 8% of a shift of 0.5 eV. In five defects' cells, a cutoff of 600 eV or four k-points moved r²SCAN's shifts by at most 0.01 eV, or 2% of their mean size. Between gases, such shifts were within about 5% of those of PySCF with all electrons, though each metal had only two or three gases. No larger cell was tried, and no second code has repeated a film.", "lab_check": "Against hydroxyls' measured O 1s shifts in eight crystalline hydroxides and oxyhydroxides, r²SCAN's were 14% (0.16 eV) off on average, mostly too small, which passes our bar of 25%. LAK's and HSE06's were 12% off. In amorphous InGaZnO₄, ZnGa₂O₄ and ZnAl₂O₄, seven separations of O 1s from a metal's line, less the same in that metal's own oxide, were 92% (0.23 eV) off in r²SCAN, which misses that bar, though the sources themselves scatter by 0.1 to 0.3 eV. The shifts of metal–metal bonds in GaSe and InSe had the right sign and were 33% too small, but are too few for a test. No shift at a vacancy or a hydride was checked.", "series": "XPS shifts: single H atoms in oxygen vacancies in amorphous In–Ga–Zn oxide (In:Ga:Zn = 1:2:1)", "cell": {"name": "cell 6, site 161", "atoms_with_no_defect": "In18 Ga36 Zn18 O99", "side_Å": 13.02, "film's_density_g/cm³": 5.66}, "charge": "+1", "hydrogen_is": "H on metal", "metals_about_the_vacant_site_in_the_perfect_film": "InGaZn", "atoms_within_4_Å_of_the_defect_or_described_below,_by_their_numbers_in_this_cell,_xyz_in_Å": "the vacant site: 0.59 0.21 -0.08; H 170: 0.00 0.00 0.00; Ga 32: -1.17 0.97 -0.68; Zn 59: 0.19 -0.53 1.69; O 96: -0.15 2.25 -1.93; O 79: 0.44 1.09 2.64; In 15: 3.45 -0.02 -0.53; O 78: -1.34 2.57 0.38; O 74: -2.92 0.44 0.09; O 102: -1.84 0.24 -2.32; O 80: 2.75 1.57 -1.68; O 85: -1.51 -1.23 2.31; O 72: 2.58 -1.69 -1.36; Ga 18: -0.02 2.60 1.78; O 92: 3.27 0.09 1.57; O 142: 1.42 -1.94 2.14; Ga 37: 1.31 1.59 -2.91; O 161: -0.19 -2.23 -2.62; O 143: 1.11 3.64 0.73; O 94: 1.14 -0.11 -3.61; Ga 20: 1.56 -1.78 -2.91; Zn 62: -3.17 -0.94 -1.63; Ga 40: 3.23 -1.63 2.26", "atoms": [{"line": "O 1s of atom 72", "is": "the most changed O within 4 Å", "neighbours_(and_how_many_O_each_metal_has)": "Ga at 1.85 Å (4 O), Zn at 1.92 Å (4 O), In at 2.06 Å (4 O)", "from_the_defect_Å": 3.04, "in_the_perfect_film": "Ga at 1.83 Å (4 O), Zn at 1.89 Å (4 O), In at 2.08 Å (5 O)", "moved_from_there_Å": 0.05, "initial-state_shift_in_r²SCAN_eV": 0.61, "of_which_the_change_from_the_perfect_film_eV": 0.36, "shift_with_the_hole_eV": {"r²SCAN": 0.62, "LAK": 0.62, "HSE06": 0.67}}, {"line": "Ga 2p of atom 32", "is": "the nearest metal to an H on metal", "neighbours": "O at 1.92, 1.93, 1.98 and 2.06 Å; H at 1.66 Å; nearest metal Zn at 2.88 Å", "from_the_defect_Å": 1.66, "in_the_perfect_film": "O at 1.85, 1.92, 1.94, 2.05 and 2.14 Å; nearest metal Zn at 2.89 Å", "moved_from_there_Å": 0.23, "initial-state_shift_in_r²SCAN_eV": 0.67, "of_which_the_change_from_the_perfect_film_eV": 0.4, "shift_with_the_hole_eV": {"r²SCAN": 0.38, "LAK": 0.43, "HSE06": 0.4}}], "other_atoms_within_4_Å": {"columns": "the atom (and its neighbours), its distance from the defect in Å, its initial-state shift in r²SCAN, and the change in that from the perfect film, in eV", "rows": ["Zn 59 (3 O and 1 H, was 4 O) 1.78 0.58 1.03", "O 96 (InGa2Zn) 2.85 0.44 0.16", "O 79 (GaZn2) 2.87 -0.01 0.35", "In 15 (4 O, was 5 O) 2.91 1.00 0.35", "O 78 (In2Ga2) 2.92 0.28 0.09", "O 74 (In2GaZn) 2.95 -0.04 0.09", "O 102 (InGaZn2) 2.98 0.24 0.11", "O 80 (InGa2) 3.01 0.84 0.26", "O 85 (Ga2Zn) 3.03 0.28 0.13", "Ga 18 (4 O) 3.09 -0.12 0.06", "O 92 (InGa2) 3.15 0.78 0.17", "O 142 (Ga2Zn) 3.20 0.40 0.26", "Ga 37 (4 O) 3.23 0.07 0.06", "O 161 (InGa2) 3.45 -0.12 0.04", "O 143 (InGa2) 3.56 0.10 0.09", "O 94 (InGa2) 3.58 0.28 0.00", "Ga 20 (4 O) 3.59 0.02 0.09", "Zn 62 (4 O) 3.69 0.47 0.15", "Ga 40 (4 O) 3.99 0.47 0.10"]}, "initial-state_shifts_in_r²SCAN_of_the_cell's_98_O": {"mean_change_from_the_perfect_film_of_the_13_within_4_Å_eV": 0.16, "greatest_eV": {"here": 1.06, "at_the_same_sites_in_the_perfect_film": 1.08}, "number_over_+0.8_eV": {"here": 6, "at_the_same_sites_in_the_perfect_film": 3}}, "rough_addition_to_the_shifts_beside_the_defect_if_it_were_alone,_with_no_background_or_free_carriers,_as_a_point_charge_in_the_film's_calculated_static_permittivity_eV": 0.21, "mean_seconds_for_one_hole_on_16_vCPUs,_with_the_last_two_starting_from_r²SCAN's_orbitals": {"the start in PBEsol": 200, "r²SCAN": 348, "LAK": 358, "HSE06": 1980}, "run_times": ["r²SCAN ground state, with core levels and field gradients, in VASP, 2 runs (171 atoms): 510 to 1,251 s each on 16 vCPUs (AMD EPYC, Intel Xeon).", "single points with a core hole in r²SCAN, then LAK, then HSE06, in VASP, 2 runs (171 atoms): 2,616 to 3,158 s each on 16 vCPUs (Intel Xeon).", "LAK ground state, with core levels and field gradients, in VASP (171 atoms): 660 s on 16 vCPUs (Intel Xeon).", "HSE06 ground state, with core levels and field gradients, in VASP (171 atoms): 3,329 s on 16 vCPUs (AMD EPYC)."]}